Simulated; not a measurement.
{"formula": "Ba3Ag4In2", "space_group": "C2/m", "property": "Bader charges", "method": {"name": "r²SCAN, with Bader's analysis of the density", "program": "our DFT code", "known_error": "In our tests on over 100 crystals, our DFT code's and VASP's mean charges of an element differed by 0.01 e in the median, and by about 0.3 e at most, in perchlorates, where our DFT code's match a calculation with all the electrons."}, "notes": ["Sites are numbered by element in the order of the structure's list, and are given only where an element's atoms differ by 0.05 e or more.", "A Bader charge is not an oxidation state: in a salt it's usually smaller, and in an alloy it also counts how the atoms share the space.", "Our own script averages the atoms' charges, and gives any maximum of the density on a bond between two like atoms of a non-metal or metalloid to those atoms.", "Electrons between the atoms, as in an electride, count as an atom's unless the density has a maximum there."], "values": {"mean_charges_e": {"Ba": 1.22, "Ag": -0.76, "In": -0.31}, "charges_of_unlike_sites_e": {"Ba1": 1.28, "Ba2": 1.19}, "mean_basin_volumes_Å3": {"Ba": 29.8, "Ag": 31.4, "In": 31.0}}, "structure": {"cell": {"a": 12.336, "b": 4.998, "c": 9.659, "beta": 111.46}, "sites": [["Ba", "2a", 0, 0, 0], ["Ba", "4i", 0.3661, 0, 0.3113], ["Ag", "4i", 0.1097, 0, 0.42], ["Ag", "4i", 0.2726, 0, 0.935], ["In", "4i", 0.3381, 0, 0.6739]], "relaxed_in": "r²SCAN", "starting_structure": "a calculated one from the Alexandria database"}, "ground_state": {"method": "r²SCAN", "program": "our DFT code", "energy_above_hull_meV_per_atom": 69, "magnetic_order": "none"}, "run_times": {"this_property": ["Our DFT code, r²SCAN single point with Bader charges (9 atoms, 375 k-points): 17 s on 16 vCPUs (AMD EPYC)."]}}